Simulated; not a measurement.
{"film": "Rh", "face": "Rh(211)", "precursor": "Rh(cod)Cp", "co_reactants": ["H2O"], "abbreviations": {"cod": "1,5-cyclooctadiene, C8H12", "CpH": "cyclopentadiene, C5H6", "Cp": "cyclopentadienyl, C5H5"}, "about": "A calculated cycle of thermal atomic layer deposition (ALD), in growth on one face of the film itself, so it says nothing of nucleation on another material. Its values are calculated, and use a measurement only where they say so. The precursor and the process may never have been tried, and volatility wasn't calculated. * marks an adsorbed species, (g) a gas and (s) a solid. Formulas show which atoms are joined, and no multiple bonds.", "caveat": "In rev-vdW-DF2's tests of this slab with Cl, CO and an adatom, a finer k-mesh than the energies' moved an energy of adsorption by up to 0.02 eV (1.3%), a wider cell (where the site was the same) by 0.006 eV (0.4%), and more held layers by 0.03 eV (1.7%), where the percentages are of those energies' mean size. The clean slab has no moment in rev-vdW-DF2, but r²SCAN+rVV10 has a magnetic state that is 2 meV an atom lower, which isn't used.", "series": ["Thermal ALD on Rh(211) with H2O, in which the metal's precursor changes", "Thermal ALD on Rh(211) from Rh(cod)Cp, in which the co-reactant changes", "Thermal ALD from Rh(cod)Cp and H2O, in which the film or its face changes"], "conditions": "Rh(cod)Cp at 10 Pa for 2 s, then H2O at 100 Pa for 10 s, each followed by 5 s in vacuum.", "method": {"slab": "The slab was cut from the crystal at rev-vdW-DF2's lattice (a = 3.811 Å), and is 8.4 Å thick, with its lowest 50% of atoms held. It has (111) terraces three atoms wide, between (100) steps.", "dft": "Plane-wave PAW DFT in our DFT code. Each adsorbed fragment and each step was calculated alone on a slab about 11 to 14 Å wide. Learned potentials proposed poses and paths, and rev-vdW-DF2 gave the structures and the adsorbates' harmonic vibrations. r²SCAN+rVV10, optB88-vdW and RPBE are single points on those. optB88-vdW is close kin to rev-vdW-DF2, so their agreement shows little. RPBE has no dispersion, and can leave a molecule unbound on those structures, which acts as a false barrier to its landing, so its kinetics means little for bulky precursors.", "network": "The steps were listed by rule: the loss of each ligand, the scissions of small fragments, chosen transfers of H and of ligands, and the ways to volatile products. A step outside that list may be faster. A metal complex or silane that any of our cycles doses is taken only in the pose in which it lands, even where a step makes it on the face. Some have a form that is lower by 0.2 to about 2 eV, so such a step can be far too slow. A larger ligand breaks down only by the one or two routes that a rough search with the learned potential PET-MAD found easiest, and takes H in one order. That choice matters: for one Ru precursor, adding other cycles' carbon fragments cut the growth 7 to 600 times, and the precursor's own deposition thousands of times.", "rates": "Harmonic transition-state theory, on the adsorbates' own modes less a saddle's lowest, with those under 50 cm⁻¹ raised to that, and ideal gases with their full entropy. There's no tunnelling, and equivalent paths count once. Diffusion and a molecule's landing in its adsorbed state are assumed to have no barrier. An atom joins or leaves a solid, with no barrier, as a bare adatom. On a flat face a lone one usually lies well above the solid, so the last ligand may leave more easily at a real step or island. A metal atom can also do so with one of the face's O, as at a kink, and in a further run with one halogen. Either can give etching, which may or may not be real. Where DFT's layers of a compound film's own elements, or of Al or Zn, gather into islands, atoms also pass straight between those and the solids, which can speed etching as well as growth, though a step's values are a lone adatom's. Other atoms first have to leave theirs.", "simulation": "Our own mean-field rate equations, with 15 sites a nm² and nothing fitted to measurements, ran from the clean face for up to 100 cycles. Residues can go on building up for thousands, so even a growth that isn't marked as still changing may later fall, or stop. By-products never return, one with a metal, Si or B but no C or H leaves no faster than its vapour pressure in that functional allows (where it isn't also a reactant, and the calculated solids and 100 Pa of O2 can make it up; RPBE's is often many powers of ten above the others', and can give false etching), and the face keeps its structure. In a cycle, residues stay on top and block the face, and a solid that their chemical potentials favour is only noted. The precursor was also run by itself, on the steps that all its cycles on this face share, and once more with its metal's carbides, nitrides, oxides and phosphides free to grow and one atomic layer of the film within reach. Any carbon of its own can also become graphite, with no barrier, in a third such run, and in no other. In those three its own O, and its N except on a nitride, are crowded as its other fragments are. No other solid has a surface of its own, so the model can miss the growth of an oxide that ends a real window. The cycles ended sooner only where they repeated exactly, or were very slow to integrate. Any others are marked as still changing if their deposit varied by over 5% plus 0.005 atoms a nm² in the last 30, unless they swing. A swing's mean can depend on the time steps. Bare foreign adatoms that are under 1e-20 a site name no solid, unless the face also holds islands of them, or bare carbon chains.", "crowding": "A fragment's binding weakens as in DFT's layers of it, or of one with the same two or more atoms other than H, and steeply beyond the densest, which a small cell can make too sharp for a large ligand. Any other, and NH3, is raised by the layer's spreading pressure times its van der Waals footprint, and if it's volatile by at most its binding. Any attraction in DFT's layers is left out, unless single atoms gather into islands. A gas with a calculated vapour pressure counts as volatile above 1e-4 Pa, a sharp switch that can itself start or stop the growth. Only this cycle's own layers lend their curves, so another cycle on this face may crowd the same fragment differently. A molecule that may lie on top of the layer takes almost no room, so one that evaporates slowly can pile up past a layer. A metal complex's saddle is raised as its reactants are, and any other by the mean of its two sides. There are no hydrogen bonds between unlike species, so NH3 and H2O are hindered too much. In 5678 of our rev-vdW-DF2 calculations of a fragment or a saddle in a layer of another, made after this rule was chosen, the mean rise was 0.52 eV, and 0.80 eV by this rule, whose mean error was 0.50 eV (77% of the rises' mean size). 40% of those layers were of O, CO, Cl or F, and 75% on pure metals. A full layer can jam, since a step's products need their whole size in it, which can give a false lack of growth. Growth can be very sensitive to those sizes: making one residue 7% smaller cut one cycle's a hundredfold, and giving fragments that differ only in H their own sizes, in place of one, moved some onsets by over 200 K, in several functionals alike. The model also assumes that H crowds only H, that bare metal atoms crowd only each other, that a co-reactant's own O, N, halogen, Si, B, Al or Zn species crowd only each other (but for O beside a halide or oxide precursor), and that all the rest crowd each other. In DFT's layers those groups do crowd each other. The assumption stands in for a real layer's defects and for reactions on top of it, so the groups' amounts can add up to more than a real face holds. One further run has a single group. Where a layer was calculated in two cells, and its lone fragment binds more strongly in the wider one than in the narrower, that gain is left out, as is any smaller repulsion."}, "checks_against_measurements": ["This model missed our pass mark against published processes (70% of each outcome right, and temperatures within 50 K, better than guessing their median and 75% in order). So did an earlier version, whose cases guided its changes. It ran at its own doses, on flat faces, and is fitted to no case, but wasn't built blind to any. Growth counted, self-limited or not, at any temperature that the paper tried, unless one foreign solid stayed favoured. The figures are rev-vdW-DF2's. Its new cases are too few for a pass. Of 6 processes that grew the metal, it grew it in 3, but all of those are just old cases with one more dose. In 6 that grew an oxide or a nitride, it grew no metal, but nothing else either. For 7 precursors, its temperatures of decomposition were a mean 219 K from the published ones (42% of the absolute temperature; +162 K with its sign), or 120 K (23%; +40 K) if their carbon can become graphite, against 85 K for guessing their median. Many of the published ones are only upper bounds, and one is disputed. On the old cases, which are no test of the changes, it grew the metal in 19 of the 24 that did (RPBE in 4, and rev-vdW-DF2 in 2 if every adsorbate crowds every other), and wrongly in 3 of the 11 that didn't. It was off by 78 K (16%; +58 K) in 18 lowest reported temperatures of growth, against 47 K for guessing, and by 267 K (50%; +255 K) in 8 of decomposition, or 126 K (24%; +37 K) with graphite, against 86 K. Temperatures outside 50 to 650 °C count as those ends, and without graphite 9 of the 15 precursors didn't decompose below 650 °C. Most of the processes that grew the metal burn the ligands of Ru, Rh or Ir, and none confirms the model's growth from a chloride, or of a silicide or an aluminide.", "Against the tabulated enthalpies of 26 whole reactions of 12 precursors (halides, carbonyls and RuO₄), for each molecule of precursor, the mean absolute error was 1.57 eV (47% of the mean size) in rev-vdW-DF2, 1.59 (47%) in r²SCAN+rVV10, 1.94 (57%) in optB88-vdW and 1.76 (52%) in RPBE. Every one was too far uphill in every method, so the methods' spread doesn't show this error. VASP repeated three of them in all but RPBE, and was a further 0.05 to 0.36 eV uphill (2% to 13% of the error). In rev-vdW-DF2, 93 differences between them of over 0.3 eV (5.1 on average) were 15% off, and 95% had the right sign. So rev-vdW-DF2 missed our pass mark (0.5 eV and 15%). For 3 that burn two precursors' ligands, the mean absolute error was 5.53 eV (8.9% of the mean size) in rev-vdW-DF2, 4.46 (7.1%) in r²SCAN+rVV10, 5.67 (9.1%) in optB88-vdW and 4.88 (7.8%) in RPBE. So rev-vdW-DF2 missed our pass mark (the same).", "Against 15 barriers of small molecules on Ru, Rh, Ir and NiAl, derived from measurements (three are those of functionals that match molecular beams, one of them RPBE), the mean absolute error was 0.41 eV (46% of the mean size) in rev-vdW-DF2, 0.50 (55%) in r²SCAN+rVV10, 0.35 (39%) in optB88-vdW and 0.16 (18%) in RPBE. On average rev-vdW-DF2 put the 7 from the gas 0.56 eV (77%) too low, the 5 splittings on the surface 0.29 eV (31%) too low and the 3 recombinations 0.28 eV (22%) too high. In rev-vdW-DF2, 29 differences between them of over 0.2 eV (0.87 on average) were 58% off, and 86% had the right sign. So rev-vdW-DF2 missed our pass mark (0.2 eV and 25%, with differences under 50% off and 85% right in sign). RPBE met it. Trends between faces are barely tested. No measured case had a halogen, a precursor or a large ligand, or was on Mo or a silicide.", "Against 9 binding energies of H, O and small molecules on Ru, Rh and Ir, derived from measurements, the mean absolute error was 0.33 eV (29% of the mean size) in rev-vdW-DF2, 0.49 (43%) in r²SCAN+rVV10, 0.33 (29%) in optB88-vdW and 0.29 (25%) in RPBE. In rev-vdW-DF2, all of them were too strong. RPBE's error is mostly that of NH₃ and two alkanes, which it binds too weakly or not at all. In rev-vdW-DF2, 7 differences between them of over 0.2 eV (0.61 on average) were 25% off, and 100% had the right sign. So rev-vdW-DF2 missed our pass mark (0.2 eV and 25%, with differences under 50% off and 85% right in sign). Trends between faces are barely tested. No measured case had a halogen, a precursor or a large ligand, or was on Mo or a compound."], "this_network": {"fragments": 92, "steps": {"with a saddle": 123, "with no saddle on their lowest proposed path": 2, "with an estimated top": 1}, "layers": 13}, "how_steps_are_given": "Each functional's list is the reaction energy and the barrier (electronic, in eV), and log10 of the rate constant per second at 200, 300 and 400 °C. All are for the bare face, and count from reactants that lie apart, so crowding changes them. A rate is the constant times each reactant's coverage, and a landing's is for one site at its dose's pressure. The bonds and the prefactor are rev-vdW-DF2's, and the prefactor goes with the electronic barrier at 300 °C. The lists of fastest steps rank only scissions, chosen transfers and desorption, and not additions or most other reverse steps, which may be faster.", "cycle": {"simulation": "rev-vdW-DF2's at 325 °C", "outcome": "self-limited growth", "its last cycle's balance for each Rh atom, to two figures, without traces but with side reactions, which an endless supply of gas can make huge": "Rh(cod)Cp(g) + 25 H2O(g) → Rh(s) + 12 CO2(g) + 0.8 CO(g) + 34 H2(g)", "route": "One closed route along that cycle's net flows, for one unit of Rh. Others run beside it, so its net reaction needn't be the balance.", "net": {"reaction": "Rh(cod)Cp(g) + 26 H2O(g) → Rh(s) + 13 CO2(g) + 69/2 H2(g)", "electronic energy, and free energy at 200, 300 and 400 °C with each gas at 1 bar, in eV": {"rev-vdW-DF2": [11.85, -4.87, -7.08, -9.39], "r²SCAN+rVV10": [14.61, -2.11, -4.33, -6.64], "optB88-vdW": [10.41, -6.31, -8.52, -10.83], "RPBE": [10.41, -6.31, -8.53, -10.84]}, "agreement": "The functionals agree on the sign at 300 °C, where they differ by up to 4.20 eV, or 59% of its mean size.", "by_other_methods": {"about": "Enthalpy at 298 K, partly from measurement. The gases and the solid's free atoms are in each method, in Gaussians, with rev-vdW-DF2's vibrations. The atoms condense by their elements' measured enthalpies of sublimation (CRC Handbook, 2000), and a compound forms from its elements in rev-vdW-DF2. It has no spin–orbit coupling, whose lowering of a heavy atom would put deposition further downhill. No rate or simulation uses it. Against the tabulated enthalpies of 12 reductions of gaseous halides and oxides by H₂, the mean absolute error was 0.46 eV (20% of the mean size) in ωB97M-V, 0.55 (23%) in ωB97M(2) and 0.35 (15%) in CCSD(T). So ωB97M-V missed our pass mark (0.5 eV and 15%). On the 26 reactions by which the slabs' methods were checked, the mean absolute error was 0.72 eV (21% of the mean size) in ωB97M-V, 0.85 (25%) in ωB97M(2) and 0.32 (9.4%) in CCSD(T). On the 3 that burn ligands, the mean absolute error was 1.68 eV (2.7% of the mean size) in ωB97M-V, 1.68 (2.7%) in ωB97M(2) and 0.32 (2.1%) in CCSD(T) (on the 1 that gave a value). No scored case had Rh or Ir.", "enthalpy_at_25_°C_eV": {"CCSD(T)": 10.84, "ωB97M-V": 10.38, "ωB97M(2)": 10.09}}}, "doses": [{"dose": "Rh(cod)Cp", "sum": "Rh(cod)Cp(g) → Rh(s) + CHCCCHCHC* + CCHCHC* + CCHC* + 11/2 H2(g)", "steps": [{"step": "Rh(cod)Cp(g) → Rh(cod)(Cp)*", "rev-vdW-DF2": [-3.16, 0.0, 3.7, 3.6, 3.6], "r²SCAN+rVV10": [-3.76, 0.0, 3.7, 3.6, 3.6], "optB88-vdW": [-3.07, 0.0, 3.7, 3.6, 3.6], "RPBE": [0.18, 0.18, -3.4, -3.2, -3.0]}, {"step": "Rh(cod)(Cp)* → Rh(cod)* + (Cp)*", "rev-vdW-DF2": [-1.62, 0.24, 10.9, 11.3, 11.6], "r²SCAN+rVV10": [-1.64, 0.31, 10.1, 10.7, 11.1], "optB88-vdW": [-1.68, 0.18, 11.5, 11.8, 12.0], "RPBE": [-2.35, 0.09, 12.4, 12.6, 12.7], "bonds_at_the_saddle": "Rh–C 2.46 Å", "log10_prefactor": 13.4}, {"step": "Rh(cod)* → Rh(cyclo[CH2CH2CHCHCH2CHCHCH])* + H*", "rev-vdW-DF2": [-0.23, 0.53, 8.2, 8.9, 9.4], "r²SCAN+rVV10": [-0.33, 0.5, 8.4, 9.1, 9.6], "optB88-vdW": [-0.11, 0.66, 6.8, 7.8, 8.4], "RPBE": [-0.01, 0.69, 6.5, 7.5, 8.2], "bonds_at_the_saddle": "C–H 1.41 Å", "log10_prefactor": 13.6}, {"step": "Rh(cyclo[CH2CH2CHCHCH2CHCHCH])* → Rh* + cyclo[CH2CH2CHCHCH2CHCHCH]*", "note": "Its top is the highest of several saddles.", "rev-vdW-DF2": [0.02, 3.2, 5.0, 6.2], "r²SCAN+rVV10": [-0.01, 0.94, 2.9, 4.7, 6.0], "optB88-vdW": [-0.06, 0.77, 4.8, 6.3, 7.3], "RPBE": [0.14, 0.84, 4.1, 5.7, 6.8], "bonds_at_the_saddle": "Rh–C 2.87 Å", "log10_prefactor": 13.0}, {"step": "cyclo[CH2CH2CHCHCH2CHCHCH]* → cyclo[CCH2CH2CHCHCH2CHCH]* + H*", "rev-vdW-DF2": [-0.28, 0.34, 10.6, 11.0, 11.3], "r²SCAN+rVV10": [-0.32, 0.34, 10.6, 11.0, 11.3], "optB88-vdW": [-0.14, 0.5, 8.9, 9.6, 10.1], "RPBE": [-0.19, 0.47, 9.3, 9.9, 10.3], "bonds_at_the_saddle": "C–H 1.56 Å", "log10_prefactor": 14.0}, {"step": "cyclo[CCH2CH2CHCHCH2CHCH]* → cyclo[CCCH2CH2CHCHCH2CH]* + H*", "rev-vdW-DF2": [-0.18, 0.6, 8.4, 9.3, 9.9], "r²SCAN+rVV10": [-0.33, 0.52, 9.2, 10.0, 10.5], "optB88-vdW": [-0.11, 0.72, 7.1, 8.2, 9.0], "RPBE": [0.06, 0.88, 5.5, 6.9, 7.9], "bonds_at_the_saddle": "C–H 1.49 Å", "log10_prefactor": 14.6}, {"step": "cyclo[CCCH2CH2CHCHCH2CH]* → cyclo[CCCH2CH2CCHCH2CH]* + H*", "rev-vdW-DF2": [0.33, 0.77, 6.7, 7.9, 8.7], "r²SCAN+rVV10": [0.29, 0.78, 6.7, 7.8, 8.7], "optB88-vdW": [0.39, 0.84, 6.0, 7.3, 8.2], "RPBE": [0.49, 0.94, 4.9, 6.4, 7.5], "bonds_at_the_saddle": "C–H 1.72 Å", "log10_prefactor": 14.7}, {"step": "cyclo[CCCH2CH2CCHCH2CH]* → cyclo[CCCH2CH2CCCH2CH]* + H*", "rev-vdW-DF2": [-0.66, 0.28, 11.2, 11.5, 11.7], "r²SCAN+rVV10": [-0.75, 0.28, 11.2, 11.5, 11.7], "optB88-vdW": [-0.57, 0.39, 10.0, 10.5, 10.9], "RPBE": [-0.41, 0.56, 8.2, 9.1, 9.6], "bonds_at_the_saddle": "C–H 1.57 Å", "log10_prefactor": 14.0}, {"step": "cyclo[CCCH2CH2CCCH2CH]* → cyclo[CCCH2CHCCCHCH2]* + H*", "rev-vdW-DF2": [-0.08, 0.67, 7.1, 8.2, 8.9], "r²SCAN+rVV10": [-0.11, 0.69, 7.0, 8.0, 8.8], "optB88-vdW": [-0.02, 0.76, 6.1, 7.3, 8.2], "RPBE": [0.06, 0.82, 5.5, 6.8, 7.8], "bonds_at_the_saddle": "C–H 1.58 Å", "log10_prefactor": 14.1}, {"step": "cyclo[CCCH2CHCCCHCH2]* → CCHCH2CCCH2CHC*", "rev-vdW-DF2": [-0.37, 4.0, 5.6, 6.8], "r²SCAN+rVV10": [-0.47, 0.91, 4.1, 5.7, 6.9], "optB88-vdW": [-0.29, 0.95, 3.6, 5.4, 6.6], "RPBE": [-0.28, 3.9, 5.6, 6.8], "bonds_at_the_saddle": "C–C 1.94 Å", "log10_prefactor": 13.7}, {"step": "CCHCH2CCCH2CHC* → CCHCH2CCCHCHC* + H*", "rev-vdW-DF2": [-0.51, 0.56, 8.4, 9.3, 9.9], "r²SCAN+rVV10": [-0.62, 0.53, 8.8, 9.6, 10.1], "optB88-vdW": [-0.47, 0.63, 7.6, 8.6, 9.3], "RPBE": [-0.52, 0.56, 8.4, 9.3, 9.9], "bonds_at_the_saddle": "C–H 1.52 Å", "log10_prefactor": 14.2}, {"step": "CCHCH2CCCHCHC* → CCH2CHC* + CCHCHC*", "rev-vdW-DF2": [-0.07, 1.6, -3.7, -0.7, 1.4], "r²SCAN+rVV10": [-0.24, 1.55, -3.2, -0.3, 1.7], "optB88-vdW": [0.0, 1.69, -4.6, -1.5, 0.7], "RPBE": [-0.09, 1.65, -4.2, -1.1, 1.0], "bonds_at_the_saddle": "C–C 1.97 Å", "log10_prefactor": 13.4}, {"step": "(Cp)* → cyclo[CCHCHCHCH]* + H*", "rev-vdW-DF2": [0.12, 0.76, 6.8, 8.0, 8.8], "r²SCAN+rVV10": [-0.07, 0.64, 8.1, 9.1, 9.7], "optB88-vdW": [0.25, 0.91, 5.2, 6.7, 7.7], "RPBE": [0.53, 1.18, 2.4, 4.4, 5.7], "bonds_at_the_saddle": "C–H 1.58 Å", "log10_prefactor": 14.7}, {"step": "cyclo[CCHCHCHCH]* → cyclo[CCCHCHCH]* + H*", "rev-vdW-DF2": [0.24, 0.83, 5.5, 6.8, 7.7], "r²SCAN+rVV10": [0.27, 0.91, 4.6, 6.1, 7.1], "optB88-vdW": [0.27, 0.9, 4.8, 6.2, 7.3], "RPBE": [0.31, 0.83, 5.5, 6.8, 7.8], "bonds_at_the_saddle": "C–H 1.57 Å", "log10_prefactor": 14.1}, {"step": "cyclo[CCCHCHCH]* → CCHCHCHC*", "rev-vdW-DF2": [-1.0, 0.44, 9.0, 9.8, 10.3], "r²SCAN+rVV10": [-1.07, 0.44, 9.1, 9.8, 10.4], "optB88-vdW": [-1.0, 0.48, 8.6, 9.4, 10.0], "RPBE": [-1.07, 0.36, 9.9, 10.5, 10.9], "bonds_at_the_saddle": "C–C 1.85 Å", "log10_prefactor": 13.7}, {"step": "CCHCHCHC* → CHCHC* + CHC*", "rev-vdW-DF2": [-0.08, 1.17, 1.4, 3.5, 5.0], "r²SCAN+rVV10": [-0.24, 1.15, 1.6, 3.7, 5.1], "optB88-vdW": [-0.01, 1.24, 0.7, 2.9, 4.4], "RPBE": [-0.09, 1.22, 0.9, 3.0, 4.6], "bonds_at_the_saddle": "C–C 2.01 Å", "log10_prefactor": 13.8}, {"step": "CCH2CHC* → CCHCHC* + H*", "rev-vdW-DF2": [-0.33, 0.63, 8.0, 8.9, 9.6], "r²SCAN+rVV10": [-0.41, 0.62, 8.1, 9.0, 9.6], "optB88-vdW": [-0.25, 0.74, 6.9, 8.0, 8.7], "RPBE": [-0.19, 0.75, 6.7, 7.8, 8.6], "bonds_at_the_saddle": "C–H 1.41 Å", "log10_prefactor": 14.4}, {"step": "CCHCHC* + CHC* → CHCCCHCHC*", "rev-vdW-DF2": [0.69, 1.76, -5.1, -1.8, 0.5], "r²SCAN+rVV10": [0.87, 1.9, -6.7, -3.1, -0.6], "optB88-vdW": [0.56, 1.74, -5.0, -1.7, 0.6], "RPBE": [0.48, 1.79, -5.5, -2.2, 0.2], "bonds_at_the_saddle": "C–C 1.89 Å", "log10_prefactor": 13.6}, {"step": "CHCHC* → CCHC* + H*", "rev-vdW-DF2": [0.36, 0.97, 4.5, 6.1, 7.2], "r²SCAN+rVV10": [0.32, 0.97, 4.5, 6.1, 7.2], "optB88-vdW": [0.46, 1.09, 3.3, 5.1, 6.4], "RPBE": [0.5, 1.13, 2.9, 4.8, 6.1], "bonds_at_the_saddle": "C–H 1.56 Å", "log10_prefactor": 14.7}, {"step": "2 H* → H2*, with no saddle by assumption", "times": "11/2", "note": "Many starts of H2* fell apart as they relaxed on the learned potential PET-MAD, so the simulation lets it split and rejoin with no saddle, beside any path that has one. DFT didn't test that.", "reaction_energy_eV": {"rev-vdW-DF2": 0.54, "r²SCAN+rVV10": 0.6, "optB88-vdW": 0.52, "RPBE": 0.48}}, {"step": "H2* → H2(g)", "times": "11/2", "rev-vdW-DF2": [0.59, 0.59, 8.3, 9.3, 10.0], "r²SCAN+rVV10": [0.75, 0.75, 6.5, 7.8, 8.7], "optB88-vdW": [0.52, 0.52, 9.0, 9.8, 10.4], "RPBE": [0.38, 0.38, 10.5, 11.1, 11.5], "log10_prefactor": 14.4}, {"step": "Rh* → Rh(s)", "reaction_energy_eV": {"rev-vdW-DF2": -0.4, "r²SCAN+rVV10": -0.39, "optB88-vdW": -0.38, "RPBE": -0.34}}]}, {"dose": "H2O", "sum": "CHCCCHCHC* + CCHCHC* + CCHC* + 26 H2O(g) → 13 CO2(g) + 29 H2(g)", "steps": [{"step": "CHCCCHCHC* → CCHCHC* + CHC*", "rev-vdW-DF2": [-0.69, 1.06, 2.5, 4.4, 5.8], "r²SCAN+rVV10": [-0.87, 1.03, 2.8, 4.7, 6.0], "optB88-vdW": [-0.56, 1.18, 1.3, 3.4, 4.9], "RPBE": [-0.48, 1.32, -0.2, 2.2, 3.9], "bonds_at_the_saddle": "C–C 1.89 Å", "log10_prefactor": 13.8}, {"step": "CCHCHC* → CCHCC* + H*", "times": "2", "rev-vdW-DF2": [0.57, 1.16, 3.1, 5.0, 6.3], "r²SCAN+rVV10": [0.58, 1.22, 2.5, 4.5, 5.9], "optB88-vdW": [0.7, 1.3, 1.6, 3.7, 5.2], "RPBE": [0.71, 1.31, 1.5, 3.6, 5.2], "bonds_at_the_saddle": "C–H 1.64 Å", "log10_prefactor": 15.2}, {"step": "CCHCC* → CCHC* + C*", "times": "2", "rev-vdW-DF2": [-0.58, 0.91, 3.8, 5.4, 6.6], "r²SCAN+rVV10": [-0.74, 3.6, 5.3, 6.5], "optB88-vdW": [-0.57, 0.94, 3.4, 5.2, 6.4], "RPBE": [-0.64, 0.88, 4.0, 5.7, 6.8], "bonds_at_the_saddle": "C–C 1.96 Å", "log10_prefactor": 13.4}, {"step": "CCHC* → CHC* + C*", "times": "3", "rev-vdW-DF2": [-0.89, 1.06, 2.3, 4.2, 5.6], "r²SCAN+rVV10": [-1.07, 1.0, 3.0, 4.8, 6.0], "optB88-vdW": [-0.8, 1.21, 0.8, 2.9, 4.5], "RPBE": [-0.83, 1.16, 1.3, 3.4, 4.9], "bonds_at_the_saddle": "C–C 1.80 Å", "log10_prefactor": 13.6}, {"step": "H2O(g) → H2O*", "times": "26", "rev-vdW-DF2": [-0.65, 0.0, 5.3, 5.2, 5.2], "r²SCAN+rVV10": [-0.8, 0.0, 5.3, 5.2, 5.2], "optB88-vdW": [-0.65, 0.0, 5.3, 5.2, 5.2], "RPBE": [-0.23, 0.0, 5.3, 5.2, 5.2]}, {"step": "CHC* → C2* + H*", "times": "4", "rev-vdW-DF2": [0.39, 1.05, 3.4, 5.1, 6.4], "r²SCAN+rVV10": [0.32, 1.05, 3.4, 5.2, 6.4], "optB88-vdW": [0.44, 1.11, 2.7, 4.6, 5.9], "RPBE": [0.48, 1.13, 2.5, 4.5, 5.8], "bonds_at_the_saddle": "C–H 1.56 Å", "log10_prefactor": 14.4}, {"step": "C2* → 2 C*", "times": "4", "rev-vdW-DF2": [-0.57, 1.45, -1.9, 0.8, 2.6], "r²SCAN+rVV10": [-0.72, 1.53, -2.7, 0.1, 2.0], "optB88-vdW": [-0.42, 1.48, -2.2, 0.5, 2.3], "RPBE": [-0.5, 1.4, -1.4, 1.2, 2.9], "bonds_at_the_saddle": "C–C 1.93 Å", "log10_prefactor": 13.5}, {"step": "2 H* → H2*, with no saddle by assumption", "times": "29", "values": "as above"}, {"step": "H2* → H2(g)", "times": "29", "values": "as above"}, {"step": "CO2* → CO2(g)", "times": "13", "rev-vdW-DF2": [0.69, 0.69, 9.2, 10.5, 11.4], "r²SCAN+rVV10": [1.05, 1.05, 5.5, 7.4, 8.7], "optB88-vdW": [0.61, 0.61, 10.0, 11.2, 11.9], "RPBE": [-0.37, 0.0, 13.0, 13.1, 13.1], "log10_prefactor": 16.6}, {"step": "H2O* + O* → 2 OH*", "times": "26", "rev-vdW-DF2": [-0.6, 0.07, 11.5, 11.4, 11.3], "r²SCAN+rVV10": [-0.72, 0.03, 11.9, 11.8, 11.6], "optB88-vdW": [-0.62, 0.06, 11.6, 11.5, 11.4], "RPBE": [-0.54, 0.27, 9.4, 9.7, 9.9], "bonds_at_the_saddle": "O–H 1.30 Å, H–O 1.16 Å", "log10_prefactor": 12.0}, {"step": "OH* → H* + O*", "times": "52", "rev-vdW-DF2": [0.11, 0.94, 4.9, 6.4, 7.4], "r²SCAN+rVV10": [0.13, 0.99, 4.3, 5.8, 6.9], "optB88-vdW": [0.13, 1.01, 4.1, 5.7, 6.8], "RPBE": [0.14, 1.09, 3.3, 5.0, 6.2], "bonds_at_the_saddle": "O–H 1.46 Å", "log10_prefactor": 14.6}, {"step": "C* + O* → CO*", "times": "13", "rev-vdW-DF2": [-0.45, 1.25, -0.7, 1.6, 3.3], "r²SCAN+rVV10": [-0.34, 1.33, -1.5, 1.0, 2.7], "optB88-vdW": [-0.59, 1.19, 0.0, 2.2, 3.7], "RPBE": [-0.75, 1.32, -1.4, 1.0, 2.8], "bonds_at_the_saddle": "C–O 2.04 Å", "log10_prefactor": 12.7}, {"step": "CO* + O* → CO2*", "times": "13", "rev-vdW-DF2": [0.62, 1.23, -1.0, 1.3, 2.9], "r²SCAN+rVV10": [0.47, 1.14, -0.1, 2.0, 3.5], "optB88-vdW": [0.7, 1.29, -1.7, 0.7, 2.4], "RPBE": [1.05, 1.63, -5.2, -2.2, -0.1], "bonds_at_the_saddle": "C–O 1.89 Å", "log10_prefactor": 12.1}]}]}, "competing_reactions": {"fastest_steps_of_each_reactant_and_ligand": {"Rh(cod)(Cp)*": [{"step": "Rh(cod)(Cp)* → Rh(cod)* + (Cp)*", "values": "as above"}, {"step": "Rh(cod)(Cp)* → Rh(cyclo[CCH2CH2CHCHCH2CH2CH])(Cp)* + H*", "rev-vdW-DF2": [-1.56, 0.34, 10.4, 10.9, 11.2], "r²SCAN+rVV10": [-1.69, 0.33, 10.5, 11.0, 11.3], "optB88-vdW": [-1.51, 0.42, 9.5, 10.2, 10.6], "RPBE": [-1.81, 0.36, 10.1, 10.7, 11.0], "bonds_at_the_saddle": "C–H 1.56 Å", "log10_prefactor": 13.9}, {"step": "Rh(cod)(Cp)* → Rh(cyclo[CCHCHCHCH])(cod)* + H*", "rev-vdW-DF2": [-1.13, 0.47, 9.7, 10.4, 10.8], "r²SCAN+rVV10": [-1.21, 0.38, 10.7, 11.1, 11.5], "optB88-vdW": [-1.06, 0.62, 8.1, 9.1, 9.7], "RPBE": [-1.47, 0.48, 9.6, 10.3, 10.8], "bonds_at_the_saddle": "C–H 1.57 Å", "log10_prefactor": 14.5}, {"step": "Rh(cod)(Cp)* → Rh(cod)Cp(g)", "rev-vdW-DF2": [3.16, 3.16, -15.5, -9.5, -5.3], "r²SCAN+rVV10": [3.76, 3.76, -21.9, -14.8, -9.8], "optB88-vdW": [3.07, 3.07, -14.5, -8.6, -4.6], "RPBE": [-0.18, 0.0, 13.0, 13.1, 13.1], "log10_prefactor": 18.3}], "H2O*": [{"step": "H2O* + O* → 2 OH*", "values": "as above"}, {"step": "H2O* → H2O(g)", "rev-vdW-DF2": [0.65, 0.65, 8.3, 9.4, 10.0], "r²SCAN+rVV10": [0.8, 0.8, 6.8, 8.1, 8.9], "optB88-vdW": [0.65, 0.65, 8.3, 9.3, 10.0], "RPBE": [0.23, 0.23, 12.8, 13.0, 13.1], "log10_prefactor": 15.1}, {"step": "H2O* → OH* + H*", "rev-vdW-DF2": [-0.49, 0.64, 7.2, 8.0, 8.6], "r²SCAN+rVV10": [-0.58, 0.65, 7.1, 8.0, 8.6], "optB88-vdW": [-0.49, 0.69, 6.6, 7.6, 8.2], "RPBE": [-0.4, 0.86, 4.8, 6.1, 6.9], "bonds_at_the_saddle": "O–H 1.38 Å", "log10_prefactor": 13.7}], "cod*": [{"step": "cod* → cyclo[CH2CH2CHCHCH2CHCHCH]* + H*", "rev-vdW-DF2": [-0.4, 0.34, 10.2, 10.6, 10.9], "r²SCAN+rVV10": [-0.5, 0.29, 10.7, 11.0, 11.2], "optB88-vdW": [-0.35, 0.43, 9.2, 9.8, 10.2], "RPBE": [-0.14, 0.59, 7.5, 8.4, 9.0], "bonds_at_the_saddle": "C–H 1.37 Å", "log10_prefactor": 13.6}, {"step": "cod* → cyclo[CCH2CH2CHCHCH2CH2CH]* + H*", "rev-vdW-DF2": [-0.22, 0.4, 9.7, 10.2, 10.6], "r²SCAN+rVV10": [-0.31, 0.39, 9.8, 10.3, 10.6], "optB88-vdW": [-0.05, 0.56, 8.0, 8.8, 9.4], "RPBE": [0.02, 0.67, 6.9, 7.8, 8.5], "bonds_at_the_saddle": "C–H 1.57 Å", "log10_prefactor": 13.8}, {"step": "cod* → cod(g)", "rev-vdW-DF2": [2.73, 2.73, -10.5, -5.5, -2.0], "r²SCAN+rVV10": [3.17, 3.17, -15.2, -9.4, -5.3], "optB88-vdW": [2.69, 2.69, -10.1, -5.2, -1.7], "RPBE": [0.95, 0.95, 8.3, 10.1, 11.2], "log10_prefactor": 18.5}], "(Cp)*": [{"step": "(Cp)* → cyclo[CCHCHCHCH]* + H*", "values": "as above"}]}, "the_precursor_alone": {"about": "One dose and purge of the precursor on the clean face at 400 °C, in rev-vdW-DF2's simulation.", "gases_given_off_less_taken_up_per_nm2": {"H2(g)": 8.6, "Rh(cod)Cp(g)": -1.4, "C2H2(g)": 0.22}, "left_on_each_nm2": {"CCHCC*": 2.0, "CCHC*": 1.5, "CCHCHC*": 0.96, "C2*": 0.26, "CHCCCHCHC*": 0.079}, "one_of_its_routes": "Rh(cod)Cp(g) → Rh(s) + 2 CCHCHC* + 5/3 CCHC* + 17/3 H2(g)", "steps": [{"step": "Rh(cod)Cp(g) → Rh(cod)(Cp)*", "values": "as above"}, {"step": "Rh(cod)(Cp)* → Rh(cod)* + (Cp)*", "values": "as above"}, {"step": "Rh(cod)* → Rh(cyclo[CH2CH2CHCHCH2CHCHCH])* + H*", "values": "as above"}, {"step": "Rh(cyclo[CH2CH2CHCHCH2CHCHCH])* → Rh* + cyclo[CH2CH2CHCHCH2CHCHCH]*", "values": "as above"}, {"step": "cyclo[CH2CH2CHCHCH2CHCHCH]* → cyclo[CCH2CH2CHCHCH2CHCH]* + H*", "values": "as above"}, {"step": "cyclo[CCH2CH2CHCHCH2CHCH]* → cyclo[CCCH2CH2CHCHCH2CH]* + H*", "values": "as above"}, {"step": "cyclo[CCCH2CH2CHCHCH2CH]* → cyclo[CCCH2CH2CCHCH2CH]* + H*", "values": "as above"}, {"step": "cyclo[CCCH2CH2CCHCH2CH]* → cyclo[CCCH2CH2CCCH2CH]* + H*", "values": "as above"}, {"step": "cyclo[CCCH2CH2CCCH2CH]* → cyclo[CCCH2CHCCCHCH2]* + H*", "values": "as above"}, {"step": "cyclo[CCCH2CHCCCHCH2]* → CCHCH2CCCH2CHC*", "values": "as above"}, {"step": "CCHCH2CCCH2CHC* → CCHCH2CCCHCHC* + H*", "values": "as above"}, {"step": "CCHCH2CCCHCHC* → CCH2CHC* + CCHCHC*", "values": "as above"}, {"step": "(Cp)* → cyclo[CCHCHCHCH]* + H*", "values": "as above"}, {"step": "cyclo[CCHCHCHCH]* → cyclo[CCCHCHCH]* + H*", "values": "as above"}, {"step": "cyclo[CCCHCHCH]* → CCHCHCHC*", "values": "as above"}, {"step": "CCHCHCHC* → CHCHC* + CHC*", "values": "as above"}, {"step": "CCH2CHC* → CCHCHC* + H*", "values": "as above"}, {"step": "CHCHC* → CCHC* + H*", "values": "as above"}, {"step": "CHC* → C2* + H*", "times": "1/3", "values": "as above"}, {"step": "C2* → 2 C*", "times": "1/3", "values": "as above"}, {"step": "CHC* + C* → CCHC*", "times": "2/3", "rev-vdW-DF2": [0.89, 1.95, -7.6, -3.9, -1.4], "r²SCAN+rVV10": [1.07, 2.07, -8.8, -5.0, -2.3], "optB88-vdW": [0.8, 2.01, -8.2, -4.4, -1.8], "RPBE": [0.83, 1.99, -8.0, -4.3, -1.7], "bonds_at_the_saddle": "C–C 1.80 Å", "log10_prefactor": 13.2}, {"step": "2 H* → H2*, with no saddle by assumption", "times": "17/3", "values": "as above"}, {"step": "H2* → H2(g)", "times": "17/3", "values": "as above"}, {"step": "Rh* → Rh(s)", "values": "as above"}]}, "by_thermodynamics": {"about": "Each reactant's most favourable overall reaction by itself or with the film, whatever its rate, among the calculated solids and this network's gases, by rev-vdW-DF2's free energy at 300 °C.", "Rh(cod)Cp": {"reaction": "Rh(cod)Cp(g) → Rh(s) + 35/4 C(s) + 17/4 CH4(g)", "electronic energy, and free energy at 200, 300 and 400 °C with each gas at 1 bar, in eV": {"rev-vdW-DF2": [-5.31, -7.59, -8.02, -8.43], "r²SCAN+rVV10": [-5.47, -7.75, -8.17, -8.58], "optB88-vdW": [-5.5, -7.78, -8.2, -8.61], "RPBE": [-4.63, -6.91, -7.34, -7.74]}, "agreement": "The functionals agree on the sign at 300 °C, where they differ by up to 0.86 eV, or 11% of its mean size."}, "H2O": "none"}, "decomposition_in_the_gas": {"method": "Single points in Gaussian bases in our DFT code, on PBE0-D3(BJ) structures, for the single steps that a search with the learned potential OrbMol-v2 found likeliest. Saddles have transition-state theory's rates, and bonds that break without one a ceiling, from rejoining at every collision. The rates are for 10 Pa of the vapour in 100 Pa of N2, and are forward ones alone, so less is lost where the products rejoin. Surfaces, chains and routes of several steps aren't counted, and can be far faster. Against 5 measured rates of silanes' and aluminium alkyls' eliminations at high pressure, the rates were off by a mean factor of 18.1 in ωB97M-V, 19.8 in PBE0-D3(BJ) and 86.0 in r²SCAN-D4. As free-energy barriers, in ωB97M-V, 8 differences between them of over 0.2 eV (0.68 on average) were 29% off, and 100% had the right sign. So ωB97M-V missed our pass mark (tenfold, with differences under 50% off and 85% right in sign). No transition metal's rate was checked, nor the slowing at low pressure. These rates aren't in the simulation.", "Rh(cod)Cp": {"fastest_at_400_°C": "Rh(cod)Cp → RhCp + cod", "doubts": ["A cyclic diene can pass its hydrogens to the metal and on to another ligand, or lose them as H2, in several steps, which the total lacks.", "Some of these results are doubtful; see the notes after them."], "log10 of a ceiling on the calculated channels' forward rate per second at 200, 300 and 400 °C": {"ωB97M-V": [-16.3, -9.9, -5.5], "PBE0-D3(BJ)": [-18.6, -11.9, -7.1], "r²SCAN-D4": [-21.1, -14.0, -8.9], "ωB97M(2)": [-23.5, -15.9, -10.6], "CCSD(T)": [-22.4, -15.0, -9.7]}, "notes_on_the_results": {"doubts": ["The fastest channel, Rh(cod)Cp → RhCp + cod, needs a change of spin, so its real rate may be lower by many powers of ten.", "ωB97M-V's energy of Rh(cod)Cp → RhCp + cod is 55 kJ/mol below CCSD(T)'s 396 (both electronic), so the main value is unsure."]}}, "H2O": {"fastest_at_400_°C": "H2O → OH + H", "log10 of a ceiling on the calculated channels' forward rate per second at 200, 300 and 400 °C": {"ωB97M-V": [-45.4, -36.0, -29.4], "PBE0-D3(BJ)": [-44.1, -35.0, -28.5], "r²SCAN-D4": [-44.1, -34.9, -28.5], "ωB97M(2)": [-45.7, -36.3, -29.6], "CCSD(T)": [-45.7, -36.3, -29.6]}}}}, "simulated_growth": {"about": "Simulated every 25 °C. Growth is the metal's atoms a nm² in the last cycle, and counts from 0.15. It's unlimited, as in chemical vapour deposition, if it's over 30 or if a dose of the precursor by itself still deposits over a quarter as much after 200 to 1,900 s of it, on the shared steps, which lack any traps or routes that this cycle's add. That deposit may then still be changing, by tenfold or more. What one reactant deposits otherwise is named at about that share, and etching is a net loss of the metal. Such rates assume an endless supply of gas. Self-limited growth needn't be saturated, since the cycle may clear the residues that stop a reactant by itself. A window is where growth is self-limited, the metal's share of the deposit is within 9 at.% of the film's, the precursor doesn't go on depositing with its residues, and no foreign solid is named. One is named only if it's favoured at the end of every dose (in unlimited growth, of the precursor's), among the elements and the incomplete set of compounds, nearly all binary, that were calculated. The face also has to hold over one atom a nm² of each of its foreign elements, even if only in whole ligands, so a solid may be favoured within a window too. Of several, the one that gains most for each of its atoms is named, though another may be more stable. Where the cycles swing, and no solid passes that test in all of them, one that passes it in over half of them is named. All four functionals put every checked deposition from a halide, a carbonyl or RuO4 too far uphill, by about half of its enthalpy's mean size, so a lack of growth, or etching, may be false even where they agree.", "doubt": "In the model all sites are alike, and each fragment and top has the best place that was found, so on this face every site can act as the step's edge, and the terraces have no paths of their own. As the precursor lands, a ligand already lets go of much of its hold on the metal, so its binding includes that, and its first barriers aren't those of the whole molecule. Whether a search finds such a form is partly chance, and can make similar precursors' binding differ by over 2 eV. The precursor's carbon has no sink in the model's main runs, so any that stays shuts the face, and limits the growth by assumption. A lack of deposition by the precursor alone, or a window's upper end, is therefore no sign that it's stable. In the other limit, if its carbon can also become graphite with no barrier, which may be too easy, the precursor alone first goes on depositing at 300 °C in rev-vdW-DF2. Only bare C atoms and chains become graphite, so any other fragments can jam the face, and delay that by over 100 K. Whether rev-vdW-DF2 has a window rests on which adsorbates are assumed to crowd each other.", "rev-vdW-DF2": {"outcomes": {"50 to 175 °C": "no growth of Rh, with solid C favoured", "200 °C": "no growth of Rh", "225 to 650 °C": "self-limited growth"}, "°C": [100, 150, 200, 250, 300, 350, 400], "Rh in a cycle": [0, 0, 0, 1.5, 1.4, 1.4], "Rh from the precursor alone, with no sink for its carbon": [0, 0, 0, 0, 0, 0, 0], "Rh from the precursor alone, if its residues can form solids, and its carbon graphite, with no barrier": [0, 0, 0, 0, 1.9, 2.0, 3.9], "C left in broken ligands by its first dose": [21, 21, 21, 21, 20, 18, 17], "at_200_°C_where_the_cycles_give_no_growth": {"left_on_each_nm2": {"O*": 5.7, "CCHC*": 5.2, "CCHCH2CCCHCHC*": 0.081}, "most_limiting_step": "CCHCH2CCCHCHC* → CHCCCH2CHC* + CHC*, in the dose and purge of H2O. Its barrier on the bare face is 1.29 eV. Made ten times faster both ways, it raises the growth a few cycles later from 0.00045 to 0.02, the most of 30 tried that pile up no residue. Over the last 20 of 200 more cycles the mean growth is 0.029 with that haste, and 1.8e-05 without."}}, "r²SCAN+rVV10": {"outcomes": {"50 to 200 °C": "no growth of Rh, with solid C favoured", "225 °C": "no growth of Rh", "250 to 650 °C": "self-limited growth"}, "°C": [100, 150, 200, 250, 300, 350, 400], "Rh in a cycle": [0, 0, 0, 0.54, 1.6, 1.5, 1.5], "Rh from the precursor alone, with no sink for its carbon": [0, 0, 0, 0, 0, 0, 0], "Rh from the precursor alone, if its residues can form solids, and its carbon graphite, with no barrier": [0, 0, 0, 0, 0, 0.9], "C left in broken ligands by its first dose": [21, 21, 21, 21, 20, 19, 18], "at_225_°C_where_the_cycles_give_no_growth": {"left_on_each_nm2": {"CCHC*": 5.2, "O*": 4.1, "C2*": 0.12, "CHCHC*": 0.053}, "most_limiting_step": "C2* + O* → CCO*, in the dose and purge of H2O. Its barrier on the bare face is 1.87 eV. Made ten times faster both ways, it raises the growth a few cycles later from 0.042 to 0.19, the most of 39 tried that pile up no residue. Over the last 20 of 200 more cycles the mean growth is 0.19 with that haste, and 0.042 without."}}, "optB88-vdW": {"°C": [100, 150, 200, 250, 300, 350, 400], "Rh in a cycle": [0, 0, 0, 1.6, 1.6, 1.6], "Rh from the precursor alone, with no sink for its carbon": [0, 0, 0, 0, 0, 0, 0], "Rh from the precursor alone, if its residues can form solids, and its carbon graphite, with no barrier": [0, 0, 0, 0, 0], "C left in broken ligands by its first dose": [21, 21, 21, 21, 20, 19, 18], "at_200_°C_where_the_cycles_give_no_growth": {"most_limiting_step": "CHCCCHCHC* → CCHCHC* + CHC*, in the dose and purge of H2O. Its barrier on the bare face is 1.18 eV. Made ten times faster both ways, it raises the growth a few cycles later from 0.00013 to 0.0017, the most of 30 tried that pile up no residue. Over the last 20 of 200 more cycles the mean growth is 0.046 with that haste, and 0.00012 without."}}, "RPBE": {"outcomes": {"50 to 650 °C": "no growth of Rh"}, "°C": [100, 150, 200, 250, 300, 350, 400], "Rh in a cycle": [0, 0, 0, 0, 0.0051, 0.007, 0.0093], "Rh from the precursor alone, with no sink for its carbon": [0, 0, 0, 0, 0, 0, 0], "Rh from the precursor alone, if its residues can form solids, and its carbon graphite, with no barrier": [0, 0, 0, 0, 0, 0, 0], "C left in broken ligands by its first dose": [0.021, 0.032, 0.044, 0.062, 0.084, 0.11], "at_400_°C_where_the_cycles_give_no_growth": {"left_on_each_nm2": {"O*": 5.0, "Rh*": 0.079}, "most_limiting_step": "Rh(cod)(Cp)* → Rh(cod)* + (Cp)*, in the dose and purge of Rh(cod)Cp. Its barrier on the bare face is 0.09 eV. Made ten times faster both ways, it raises the growth a few cycles later from 0.0093 to 0.025, the most of 38 tried that pile up no residue. Over the last 20 of 200 more cycles the mean growth is 0.025 with that haste, and 0.0093 without."}}, "rev-vdW-DF2, if every adsorbate crowds every other": {"50 to 525 °C": "no growth of Rh, with solid C favoured", "550 °C": "self-limited growth, with solid C favoured", "575 °C": "self-limited growth", "600 °C": "self-limited growth, with solid C favoured", "625 to 650 °C": "self-limited growth"}}, "one_simulated_cycle": {"about": "Cycle 3 of rev-vdW-DF2's simulation at 325 °C, on each nm². Only the largest amounts are given.", "doses": [{"dose": "Rh(cod)Cp", "gases_given_off_less_taken_up": {"H2O(g)": 6.0, "H2(g)": 2.7, "Rh(cod)Cp(g)": -1.5, "CO(g)": 0.85}, "left_after_its_purge": {"CCHC*": 1.9, "CHCCCHCHC*": 1.1, "CCHCHC*": 0.97, "C2*": 0.32, "CCHCC*": 0.28}}, {"dose": "H2O", "gases_given_off_less_taken_up": {"H2(g)": 47, "H2O(g)": -43, "CO2(g)": 18, "CO(g)": 0.32}, "left_after_its_purge": {"O*": 6.8}}]}, "simulated_window_up_to_400_°C": {"rev-vdW-DF2": "225 to 400 °C", "r²SCAN+rVV10": "250 to 400 °C", "optB88-vdW": "225 to 400 °C", "RPBE": "none", "agreement": "The functionals disagree on whether there is one.", "rev-vdW-DF2, if every adsorbate crowds every other": "none", "what the precursor's own deposition leaves of each window if its carbon can also become graphite with no barrier": {"rev-vdW-DF2": "225 to 275 °C", "r²SCAN+rVV10": "250 to 325 °C", "optB88-vdW": "225 to 300 °C"}, "caveat": "Within rev-vdW-DF2's window, a long dose of the precursor by itself favours solid C. It might go on decomposing on that solid, which the model can't show, so a real window may end far lower.", "solids_within_a_cycle": "At 325 °C rev-vdW-DF2 favours solid C after Rh(cod)Cp, by 0.77 eV an atom. The model keeps such atoms on top, for another dose to remove, so a real film may be less pure, or that solid."}}